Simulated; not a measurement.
{"material": "amorphous InYO₃ on GaN", "family": "amorphous insulators on GaN and silicon carbide", "design": {"channel": "GaN", "host": "Y", "guest": "In", "share": 0.5, "nitrogen": 0}, "what": "one cell of amorphous InYO₃", "formula": "In21Y21O63", "method": "Quenched from the melt with the learned potential PET-MAD, which also gave the vibrations, and relaxed with its cell in r²SCAN (our DFT code). The gap with vibrations is from one snapshot, so its difference from the gap at rest is noisy. A gap is at Γ. It passes over one filled level for every 20 anions, and up to as many empty ones that are spread over fewer than ten atoms. The optical permittivity is from r²SCAN in VASP.", "check_against_measurements": {"summary": "Barriers for holes were compared with 18 photoemission values from three groups, mostly of simple oxides on GaN. A change of insulator within one group's values was 0.63 eV off, against 1.03 eV for predicting no change, but among the metal oxides alone it was hardly better than predicting no change. Barriers for electrons failed the same check (1.6 eV off, no better than no change), and oxynitrides, the interface's own dipole and the other properties are unchecked.", "properties": {"barrier for holes": {"bar": "missed, with an error in a change of 0.63 eV, where 0.5 was allowed and predicting no change gives 1.03", "least_change_taken_as_resolved": "0.65 eV"}}, "failed": {"barrier for electrons": "an error in a change of 1.63 eV, against a bar of 0.50 and 1.60 for predicting no change"}}, "known_limit": "Against 12 measured cases on GaN and SiC, ten of this method's conduction edges were within about 0.8 eV, as often high as low. MgO's was about 3 eV too low, and that of an oxide of Al and Ti 1.5 eV too high. So a change in the barrier for electrons between insulators was no better than predicting none.", "caveats": ["By our own rule, a cell is partly crystallised if its cations' strongest Bragg peak is over half a perfect crystal's. Glassy ones have 0.15 to 0.4 of it, and some lie between.", "The hybrid's gaps of these glasses can miss those of real films by about 2 eV either way. Silica's is 9.9 eV against a measured 8.9 (Afanas'ev and Stesmans, 2000), and MgO's barriers on GaN are 2.3 eV for holes and 0.1 for electrons, against a measured 1.2 and 2.8 (Supardan and colleagues, 2019)."], "quench_ps": 13.8, "partly_crystallised": true, "density_g_cm3": 5.813, "optical_permittivity_zz": 4.031, "gap_ev": {"r2scan": 2.392, "hse06": 3.348, "dielectric_dependent_pbe0": 4.06, "dielectric_dependent_pbe0_with_vibrations": 3.896}, "cations": {"In": {"anions_around": 5.286, "median_bond_angstrom": 2.158}, "Y": {"anions_around": 6.429, "median_bond_angstrom": 2.289}}, "largest_force_left_ev_angstrom": 0.029, "structure_from_learned_potential": {"lattice_angstrom": [[11.55, 0.0, 0.0], [0.0, 11.55, 0.0], [0.0, 0.0, 11.55]], "sites_fractional": [["In", 0.7251, 0.8907, 0.4634], ["O", 0.0383, 0.3634, 0.8307], ["O", 0.1873, 0.2985, 0.65], ["In", 0.957, 0.6899, 0.4879], ["Y", 0.9281, 0.1246, 0.0193], ["O", 0.4471, 0.9765, 0.2612], ["O", 0.4254, 0.1571, 0.4224], ["Y", 0.8938, 0.7382, 0.985], ["O", 0.1348, 0.2642, 0.4033], ["O", 0.1888, 0.7673, 0.1315], ["O", 0.9192, 0.7304, 0.1772], ["O", 0.051, 0.776, 0.9102], ["O", 0.0899, 0.9964, 0.2099], ["O", 0.2613, 0.1404, 0.2176], ["Y", 0.2583, 0.1728, 0.0182], ["In", 0.066, 0.1992, 0.7475], ["Y", 0.3999, 0.9283, 0.8968], ["O", 0.13, 0.0628, 0.6136], ["In", 0.4587, 0.1792, 0.7392], ["Y", 0.5653, 0.4553, 0.7009], ["O", 0.7404, 0.9478, 0.2336], ["In", 0.9402, 0.4749, 0.7215], ["In", 0.2498, 0.7061, 0.4494], ["Y", 0.8065, 0.4348, 0.4688], ["O", 0.6245, 0.6351, 0.7647], ["O", 0.8802, 0.9972, 0.4263], ["O", 0.3925, 0.1157, 0.8841], ["Y", 0.4427, 0.4097, 0.9706], ["O", 0.1085, 0.5432, 0.648], ["O", 0.9444, 0.3631, 0.5766], ["O", 0.2104, 0.5265, 0.4004], ["O", 0.7508, 0.81, 0.8784], ["In", 0.7628, 0.6601, 0.2244], ["In", 0.5965, 0.7144, 0.9247], ["O", 0.9642, 0.5283, 0.3853], ["Y", 0.5787, 0.9069, 0.1522], ["O", 0.4384, 0.3052, 0.6153], ["O", 0.2847, 0.9013, 0.4418], ["O", 0.6295, 0.1224, 0.6883], ["Y", 0.0992, 0.4258, 0.0033], ["In", 0.7534, 0.1146, 0.3064], ["O", 0.6074, 0.7432, 0.2315], ["In", 0.7898, 0.47, 0.9829], ["In", 0.7872, 0.7113, 0.7188], ["Y", 0.2601, 0.9256, 0.2334], ["Y", 0.9532, 0.9842, 0.5964], ["O", 0.6943, 0.349, 0.6042], ["In", 0.2483, 0.9225, 0.6315], ["O", 0.4194, 0.5399, 0.1014], ["O", 0.2663, 0.3453, 0.9246], ["Y", 0.6891, 0.973, 0.8043], ["Y", 0.064, 0.6158, 0.2367], ["In", 0.6304, 0.3668, 0.2338], ["In", 0.0836, 0.1806, 0.2533], ["O", 0.1921, 0.5092, 0.15], ["O", 0.3758, 0.668, 0.3258], ["O", 0.7813, 0.8805, 0.6435], ["O", 0.1988, 0.5814, 0.8969], ["O", 0.9146, 0.6275, 0.8168], ["O", 0.3015, 0.7374, 0.6232], ["O", 0.899, 0.132, 0.7079], ["O", 0.5518, 0.8175, 0.4938], ["O", 0.8351, 0.5922, 0.5897], ["O", 0.7855, 0.4135, 0.8138], ["O", 0.4488, 0.7711, 0.0057], ["O", 0.9308, 0.9378, 0.0416], ["O", 0.7191, 0.2836, 0.3756], ["O", 0.4186, 0.5042, 0.8067], ["Y", 0.587, 0.2204, 0.5113], ["O", 0.6576, 0.3725, 0.0577], ["O", 0.2908, 0.9765, 0.046], ["Y", 0.2464, 0.4432, 0.7605], ["Y", 0.9277, 0.9117, 0.2469], ["O", 0.9417, 0.5206, 0.0651], ["O", 0.7665, 0.1428, 0.9137], ["Y", 0.1195, 0.9209, 0.9847], ["O", 0.9033, 0.1442, 0.2114], ["O", 0.693, 0.5207, 0.3176], ["O", 0.0881, 0.7515, 0.3723], ["O", 0.5203, 0.5775, 0.5577], ["O", 0.5828, 0.9868, 0.9733], ["O", 0.0778, 0.2527, 0.084], ["O", 0.6136, 0.1707, 0.1942], ["In", 0.4881, 0.7274, 0.6521], ["In", 0.7574, 0.2444, 0.7532], ["O", 0.0285, 0.8054, 0.6163], ["O", 0.0893, 0.0992, 0.904], ["Y", 0.2657, 0.1879, 0.5239], ["O", 0.7204, 0.6309, 0.0352], ["In", 0.4318, 0.1838, 0.2463], ["O", 0.4285, 0.2507, 0.0759], ["In", 0.0947, 0.4218, 0.4932], ["In", 0.2953, 0.6556, 0.0388], ["Y", 0.5486, 0.6516, 0.3844], ["In", 0.4575, 0.9737, 0.4484], ["O", 0.2344, 0.8765, 0.8086], ["O", 0.8124, 0.7518, 0.3908], ["O", 0.5297, 0.8562, 0.7704], ["O", 0.6354, 0.0457, 0.4426], ["In", 0.3361, 0.4946, 0.2636], ["O", 0.4633, 0.3709, 0.3042], ["O", 0.3846, 0.0446, 0.6191], ["Y", 0.1245, 0.7084, 0.7608], ["Y", 0.5929, 0.1794, 0.9986], ["O", 0.5618, 0.302, 0.8448]]}, "structure_after_r2scan": {"lattice_angstrom": [[11.729, -0.156, -0.134], [-0.156, 11.442, 0.24], [-0.134, 0.24, 11.261]], "sites_fractional": [["In", 0.7209, 0.8946, 0.4507], ["O", 0.9989, 0.341, 0.8487], ["O", 0.1844, 0.3183, 0.6504], ["In", 0.9696, 0.6909, 0.4892], ["Y", 0.9378, 0.1387, 0.9955], ["O", 0.4435, 0.9694, 0.2719], ["O", 0.4175, 0.1477, 0.4276], ["Y", 0.8891, 0.7489, 0.9805], ["O", 0.1307, 0.2592, 0.4014], ["O", 0.1971, 0.7601, 0.1416], ["O", 0.9161, 0.738, 0.1753], ["O", 0.0606, 0.7589, 0.9407], ["O", 0.0899, 0.9843, 0.2089], ["O", 0.2604, 0.1321, 0.2197], ["Y", 0.2589, 0.1704, 0.01], ["In", 0.0714, 0.2063, 0.7444], ["Y", 0.3923, 0.93, 0.886], ["O", 0.1304, 0.0759, 0.6083], ["In", 0.4614, 0.1779, 0.7393], ["Y", 0.5817, 0.4518, 0.7087], ["O", 0.7277, 0.9533, 0.2317], ["In", 0.9354, 0.4784, 0.726], ["In", 0.2562, 0.6804, 0.4643], ["Y", 0.81, 0.4393, 0.4626], ["O", 0.6362, 0.6325, 0.7662], ["O", 0.8774, 0.0156, 0.4151], ["O", 0.3573, 0.1131, 0.862], ["Y", 0.4338, 0.4127, 0.9685], ["O", 0.0919, 0.5507, 0.6513], ["O", 0.9364, 0.3542, 0.5887], ["O", 0.2414, 0.4909, 0.4452], ["O", 0.7482, 0.8176, 0.872], ["In", 0.759, 0.6734, 0.2285], ["In", 0.596, 0.717, 0.922], ["O", 0.9724, 0.5225, 0.3838], ["Y", 0.5624, 0.9113, 0.1485], ["O", 0.4358, 0.3066, 0.6094], ["O", 0.2891, 0.8786, 0.457], ["O", 0.6274, 0.1328, 0.6848], ["Y", 0.1067, 0.4269, 0.9957], ["In", 0.7572, 0.124, 0.301], ["O", 0.6052, 0.7493, 0.2342], ["In", 0.7959, 0.4776, 0.9806], ["In", 0.785, 0.7177, 0.709], ["Y", 0.2583, 0.9158, 0.2464], ["Y", 0.9518, 0.9936, 0.5889], ["O", 0.6942, 0.3528, 0.5957], ["In", 0.2284, 0.9223, 0.6265], ["O", 0.4175, 0.5275, 0.1152], ["O", 0.264, 0.3528, 0.9068], ["Y", 0.6859, 0.9817, 0.8013], ["Y", 0.0604, 0.6198, 0.2198], ["In", 0.6237, 0.3769, 0.232], ["In", 0.0867, 0.1721, 0.2493], ["O", 0.1887, 0.5003, 0.1618], ["O", 0.3688, 0.657, 0.3265], ["O", 0.7846, 0.8889, 0.6349], ["O", 0.2128, 0.5819, 0.8963], ["O", 0.9149, 0.6387, 0.8139], ["O", 0.2978, 0.6885, 0.6462], ["O", 0.905, 0.1242, 0.714], ["O", 0.5545, 0.8097, 0.4987], ["O", 0.8387, 0.5964, 0.5844], ["O", 0.773, 0.4202, 0.8082], ["O", 0.454, 0.7726, 0.0108], ["O", 0.9298, 0.9449, 0.0263], ["O", 0.7267, 0.2905, 0.3677], ["O", 0.4361, 0.5287, 0.8056], ["Y", 0.5804, 0.2292, 0.4978], ["O", 0.6619, 0.381, 0.0565], ["O", 0.2966, 0.9695, 0.0488], ["Y", 0.2675, 0.4776, 0.7336], ["Y", 0.9149, 0.9248, 0.2346], ["O", 0.9511, 0.5207, 0.0604], ["O", 0.7658, 0.1522, 0.9052], ["Y", 0.1207, 0.9185, 0.9944], ["O", 0.9053, 0.1401, 0.193], ["O", 0.6884, 0.5283, 0.3224], ["O", 0.1047, 0.7283, 0.3765], ["O", 0.5175, 0.5669, 0.5605], ["O", 0.5729, 0.0019, 0.9616], ["O", 0.0891, 0.2513, 0.0784], ["O", 0.6095, 0.1742, 0.1969], ["In", 0.4809, 0.7065, 0.6658], ["In", 0.7787, 0.2483, 0.735], ["O", 0.0432, 0.8219, 0.6123], ["O", 0.0983, 0.0973, 0.9003], ["Y", 0.2712, 0.2027, 0.5279], ["O", 0.7237, 0.6346, 0.0377], ["In", 0.4314, 0.1711, 0.2456], ["O", 0.4302, 0.2447, 0.0693], ["In", 0.0869, 0.4108, 0.4963], ["In", 0.3051, 0.6562, 0.0519], ["Y", 0.5406, 0.6478, 0.3863], ["In", 0.4584, 0.9673, 0.4673], ["O", 0.2244, 0.871, 0.8071], ["O", 0.8291, 0.7686, 0.3874], ["O", 0.5259, 0.8442, 0.7758], ["O", 0.633, 0.0514, 0.4445], ["In", 0.3304, 0.4775, 0.2802], ["O", 0.4684, 0.3598, 0.3171], ["O", 0.3812, 0.0308, 0.6297], ["Y", 0.1156, 0.7082, 0.7749], ["Y", 0.6066, 0.1926, 0.9994], ["O", 0.5447, 0.3065, 0.8492]]}, "run_times": ["r²SCAN and HSE06 on the channel's crystal in our DFT code (4 atoms): 11 s on 16 vCPUs (Intel Xeon).", "melt, quench and vibrations of the glass with PET-MAD, 6 runs (105 atoms): 1,667 to 2,089 s each on 4 vCPUs (AMD EPYC).", "r²SCAN relaxation of the glass in our DFT code, 6 runs (105 atoms): 110 to 444 s each on 16 vCPUs (AMD EPYC, Intel Xeon).", "levels of the glass in our DFT code, once with HSE06 and twice with dielectric-dependent PBE0, 6 runs (105 atoms): 221 to 501 s each on 16 vCPUs (AMD EPYC, Intel Xeon).", "melt and quench of the insulator on the channel with PET-MAD, 10 runs (287 atoms): 706 to 2,665 s each on 16 vCPUs (AMD EPYC, Intel Xeon).", "r²SCAN relaxation of the stack in our DFT code, 10 runs (377 atoms): 378 to 695 s each on 16 vCPUs (AMD EPYC)."]}